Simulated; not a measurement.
{"formula": "Sr3Se2S", "space_group": "Immm", "property": "surface energy and band edges", "of": {"face": "(0 0 1)", "termination": "half a plane of SrS, with Sr at 2.11 Å beneath it as cut"}, "method": {"name": "r²SCAN+rVV10 on a slab, with HSE06 for the band edges that are marked so", "program": "dft", "known_error": "In our tests on ten faces, ionisation energies were on average 0.4 eV off in HSE06 and 0.8 in r²SCAN, and up to 1.1 and 1.7 too low (MgO), and seven faces' affinities 0.3 and 0.4 eV off on average, and up to 0.9 and 1.2; the surface energy is untested."}, "notes": ["The cut leaves half of one plane on each side, and a face that ends in a whole plane can have very different values.", "The cut breaks 7.4 Sr–S (3.03 Å) and 7.4 Sr–Se (3.09 Å) bonds per nm², for the two new faces together.", "The slab is bare and stoichiometric. A learned potential (PET-OMat) chose its cut and starting positions, from which r²SCAN+rVV10 relaxed it, with its middle held. A reconstruction may have been missed.", "The remaining notes are on the crystal's structure and ground state.", "The gap in r²SCAN+rVV10 is typically 20 to 30% too narrow, by our tests."], "structure": {"cell": {"a": 4.357, "b": 6.173, "c": 13.086}, "sites": [["Sr", "2a", 0, 0, 0], ["Sr", "4i", 0, 0, 0.3389], ["Se", "4j", 0.5, 0, 0.1677], ["S", "2d", 0.5, 0, 0.5]], "relaxed_in": "r²SCAN+rVV10", "starting_structure": "a calculated one from the Alexandria database", "slab": {"atoms": 36, "thickness_A": 19.6, "surface_cell": {"a": 6.17, "b": 8.71, "gamma": 90.0}}}, "values": {"surface_energy_J_per_m2": 0.83, "ionisation_energy_eV": 4.58, "electron_affinity_eV": 1.95, "ionisation_energy_hse06_eV": 4.86, "electron_affinity_hse06_eV": 1.73, "gap_at_face_eV": 2.63, "tensile_surface_stress_averaged_over_directions_N_per_m": 0.4, "outer_atoms_move_out_from_slab_middle_A": {"Sr": -0.19, "S": -0.12}}, "ground_state": {"method": "r²SCAN+rVV10", "program": "dft", "energy_above_hull_meV_per_atom": 7, "magnetic_order": "none"}, "notes_on_the_results": {"notes": ["Another cut of this face gives 0.91 J/m²."]}, "run_times": {"this_property": ["The learned potential PET-OMat, first guess at the structure, which DFT may not use (6 atoms): 8 s on 4 vCPUs (AMD EPYC).", "The learned potential PET-OMat, screening and relaxations of candidate slabs, 3 runs (at most 128 atoms): from 18 s (1 face) to 86 s (14 faces) on 16 vCPUs (Intel Xeon), summing to 2.1 min.", "r²SCAN+rVV10 relaxation in a fixed cell, 7 runs (cell with vacuum): from 14 s (18 atoms, 12 k-points, 4 steps) to 51 s (42 atoms, 9 k-points, 4 steps) on 16 vCPUs (Intel Xeon), summing to 4.3 min.", "r²SCAN+rVV10 relaxation in a fixed cell (12 atoms, 12 k-points, cell with vacuum, 5 steps): 22 s on 4 vCPUs (Intel Xeon).", "r²SCAN+rVV10 single point, 5 runs (cell with vacuum): from 17 s (30 atoms, 16 k-points) to 50 s (42 atoms, 16 k-points) on 16 vCPUs (Intel Xeon), summing to 3.0 min.", "r²SCAN+rVV10 single point, 11 runs: from 10 s (6 atoms, 80 k-points) to 70 s (24 atoms, 12 k-points, cell with vacuum) on 4 vCPUs (Intel Xeon), summing to 4.7 min.", "r²SCAN+rVV10 single point with band energies, 4 runs (cell with vacuum): from 24 s (18 atoms, 20 k-points, bands at 26 k-points) to 2.1 min (42 atoms, 16 k-points, bands at 15 k-points) on 16 vCPUs (Intel Xeon), summing to 4.2 min.", "r²SCAN+rVV10 single point with band energies (6 atoms, 48 k-points, bands at 1 k-point): 6 s on 4 vCPUs (Intel Xeon).", "HSE06 single point with band energies (6 atoms, 48 k-points, bands at 2 k-points): 21 s on 16 vCPUs (Intel Xeon).", "HSE06 single point, 4 runs (cell with vacuum): from 19 s (12 atoms, 6 k-points) to 73 s (24 atoms, 4 k-points) on 16 vCPUs (Intel Xeon), summing to 2.7 min.", "Together these used 4.8 vCPU-hours.", "These runs were for 4 cuts of its faces together."]}}